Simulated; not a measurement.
{"formula": "La3CuSiSe7", "space_group": "P6_3", "property": "lattice thermal conductivity", "of": {"temperature_K": 600}, "method": {"name": "the phonons' Boltzmann equation with three-phonon, four-phonon and isotope scattering, and wave-like tunnelling between branches, on forces from r²SCAN+rVV10", "program": "The DFT code, phono3py 4.13 and FourPhonon 1.3, with our own scripts for the force constants", "known_error": "In our test of r²SCAN near 300 K on 44 crystals that are bonded in three dimensions, it lay typically 13% above single crystals' measured values and 50% above polycrystals', and one in ten was off by a factor of 2."}, "notes": ["The crystal is taken as perfectly ordered, and any mixing of its elements on one kind of site, as in a solid solution, would usually lower the conductivity, and greatly if their masses differ widely.", "The conductivity is a mean over directions, for the perfect lattice as it is at 0 K, whether or not that survives to this temperature.", "The force constants were fitted to the forces in 58 randomly displaced supercells, with Born charges found by perturbation theory with r²SCAN.", "The strongest bonds set the cubic forces' share, which says little of a loosely held atom.", "The carriers' medians are weighted by the heat that each mode carries, and that of the free path needn't be the product of the other two. These medians follow whichever modes still carry the heat, so more scattering can raise them.", "Branches are counted from the lowest at each wavevector.", "The phonons' mesh has 275 wavevectors, and a listed mode's share of the heat is that of all its equivalent wavevectors together. The modes nearest Γ also stand for the longer waves that the mesh misses, so their shares, and those of the lowest frequencies, depend on the mesh.", "Tunnelling between branches is in the conductivity, and is left out of the shares of the heat and of the medians.", "An element's sites are numbered in the order in which the structure lists them.", "Wavevectors q are in the reciprocal axes of the conventional cell.", "The remaining notes are on the crystal's structure and ground state.", "r²SCAN+rVV10 puts Cu's and Ag's filled d levels too high, so such a compound's gap is typically 0.6 to 1.1 eV too narrow, and can close."], "values": {"conductivity_W_per_m_K": 1.0, "conductivity_by_axis_W_per_m_K": {"a": 0.97, "b": 0.97, "c": 1.1}, "isotopically_pure_conductivity_W_per_m_K": 1.0, "conductivity_in_100_nm_grains_W_per_m_K": 0.84, "conductivity_by_axis_within_one_100_nm_grain_W_per_m_K": {"a": 0.79, "b": 0.79, "c": 0.96}, "frequency_below_which_heat_is_carried_in_100_nm_grains_cm-1": {"50%": 36, "90%": 89}, "percent_of_heat_by_the_lowest_three_branches_in_100_nm_grains": 72, "lattice_thermal_diffusivity_mm2_per_s": 0.64, "isochoric_heat_capacity_MJ_per_m3_K": 1.62, "heat_carriers": {"median_free_path_nm": 19, "median_speed_km_per_s": 2.1, "median_lifetime_ps": 9.1, "percent_of_heat_capacity_that_carries_half_the_heat": 0.53}, "frequency_below_which_heat_is_carried_cm-1": {"50%": 34, "90%": 80}, "percent_of_heat_by_frequency_cm-1": {"0 to 20": 19, "20 to 40": 44, "40 to 60": 22, "60 to 80": 4, "80 to 100": 4, "100 to 120": 2, "over 120": 4}, "percent_of_heat_by_branch": {"1": 26, "2": 29, "3": 23, "4": 3, "5": 4, "6": 2, "7 to 72": 14}, "modes_that_carry_the_most_heat": [{"branch": 3, "at": "q = (1/5, 0, 1/11)", "equivalent_wavevectors": 12, "frequency_cm-1": 36, "speed_km_per_s": 3.8, "lifetime_ps": 9.9, "percent_of_heat": 8.3}, {"branch": 3, "at": "q = (1/5, 0, 0)", "equivalent_wavevectors": 6, "frequency_cm-1": 30, "speed_km_per_s": 3.8, "lifetime_ps": 12, "percent_of_heat": 6.7}, {"branch": 1, "at": "q = (1/5, 0, 0)", "equivalent_wavevectors": 6, "frequency_cm-1": 17, "speed_km_per_s": 2.3, "lifetime_ps": 30, "percent_of_heat": 5.7}, {"branch": 2, "at": "q = (1/5, 0, 1/11)", "equivalent_wavevectors": 12, "frequency_cm-1": 20, "speed_km_per_s": 2.2, "lifetime_ps": 18, "percent_of_heat": 5.1}, {"branch": 2, "at": "q = (1/5, 0, 0)", "equivalent_wavevectors": 6, "frequency_cm-1": 17, "speed_km_per_s": 2.2, "lifetime_ps": 26, "percent_of_heat": 4.8}, {"branch": 1, "at": "q = (1/5, 0, 1/11)", "equivalent_wavevectors": 12, "frequency_cm-1": 20, "speed_km_per_s": 2.2, "lifetime_ps": 15, "percent_of_heat": 4.0}, {"branch": 3, "at": "q = (0, 0, 1/11)", "equivalent_wavevectors": 2, "frequency_cm-1": 20, "speed_km_per_s": 4.0, "lifetime_ps": 20, "percent_of_heat": 2.5}, {"branch": 1, "at": "q = (0, 0, 1/11)", "equivalent_wavevectors": 2, "frequency_cm-1": 11, "speed_km_per_s": 2.3, "lifetime_ps": 53, "percent_of_heat": 2.3}], "heat_capacity_weighted_anharmonic_linewidth_percent_of_frequency": 3.9, "that_linewidth_without_four_phonon_scattering_percent": 1.8, "cubic_forces_at_classical_thermal_displacements_percent_of_harmonic": 25, "four_phonon_percent_of_heat_carrying_phonons_scattering": 8, "tunnelling_percent_of_conductivity": 21}, "structure": {"cell": {"a": 10.713, "c": 6.099}, "sites": [["La", "6c", 0.1281, 0.3565, 0], ["Cu", "2a", 0, 0, 0.4748], ["Si", "2b", "1/3", "2/3", 0.5874], ["Se", "2b", "1/3", "2/3", 0.2191], ["Se", "6c", 0.0899, 0.2516, 0.4855], ["Se", "6c", 0.1079, 0.5837, 0.7292]], "relaxed_in": "r²SCAN+rVV10", "starting_structure": "a calculated one from the Materials Project"}, "ground_state": {"method": "r²SCAN+rVV10", "program": "dft", "energy_above_hull_meV_per_atom": 0, "magnetic_order": "none"}, "notes_on_the_results": {"notes": ["The conductivity would be 9% higher without four-phonon scattering, and unchanged in the relaxation-time approximation.", "Our own correction for the longest sound waves, which phono3py's mesh samples poorly, gives 13% of the conductivity.", "The grains' walls are taken to scatter every phonon. The conductivity in grains includes 0.21 W/(m K) of tunnelling, which was calculated again with the walls' scattering added to the modes' widths. The values by axis within one grain include tunnelling.", "Tunnelling isn't calculated again for the mean values without four-phonon scattering and with one isotope of each element, but is held at 0.21 W/(m K).", "By the fitted force constants, the lowest optical mode at Γ is 45 cm⁻¹, moving the atoms mostly perpendicular to c, with 65% of its kinetic energy on La and 33% on Se (22% on Se2 and 10% on Se3); and the lowest mode of the waves that double the cell, at M, is 35 cm⁻¹, moving the atoms mostly perpendicular to c, with 46% of its kinetic energy on Se (26% on Se2 and 15% on Se3) and 44% on La. Under 40 cm⁻¹ the fit can be off by tens of cm⁻¹, and can hide a weak instability. A mode can be low because its atoms are heavy, so these shares needn't show which atom is held most loosely.", "A separate calculation of its harmonic spectrum, by frozen waves, found no imaginary mode at its own wavevectors."]}, "run_times": {"this_property": ["Drawing of randomly displaced supercells: 2 s on 4 vCPUs (AMD EPYC).", "r²SCAN+rVV10 single point, 62 runs: from 21 s (72 atoms, 3 k-points) to 2.8 min (120 atoms, 9 k-points) on 16 vCPUs, summing to 48 min.", "r²SCAN DFPT permittivity and Born charges with their ground state (24 atoms, 45 k-points, further k-points of its own for the field's response): 1.7 min on 16 vCPUs (AMD EPYC).", "phono3py and FourPhonon, phonon Boltzmann transport with three-phonon scattering and randomly sampled four-phonon processes, after a fit of force constants to given forces (24 atoms, 275 three-phonon q-points): 5.1 min on 16 vCPUs (AMD EPYC).", "Together these used 15 vCPU-hours."]}}